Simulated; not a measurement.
{"formula": "Y3Pd7", "space_group": "C2/m", "property": "orbital make-up of the electronic states", "method": {"name": "r²SCAN, with Löwdin's projections of the states", "program": "our DFT code", "known_error": "In our tests on 61 crystals, our DFT code and VASP agreed within 0.05 eV on a centre and 1 point on a share nine times in ten, but another choice of orbitals often changes a share by 10 to 60% of itself, and typically moves a centre by 0.1 eV, or by 0.3 for an early metal's d and 0.7 for a metal's p."}, "notes": ["Our DFT code projects the states on free atoms' orbitals, made orthogonal by Löwdin's method, and our own script averages over energy, so counts and shares are approximate.", "A shell's centre is the mean energy of the middle 80% of its filled states, over all its element's atoms, and its marks are the means around their 10% and 90% points. Its count includes its share of the bonds, so a formally empty shell has one too.", "Energies are from the Fermi level, and states are counted down to −12 eV, or −17 for Y 4d. A shell may have gaps between its marks, so its centre is a mean and needn't be a level. Weight in a distant band can pull a mark far out, and the centre too.", "Densities of states are of both spins, and are converged to about 5%, except beside narrow peaks and in dips. Those at the Fermi level are averaged over about 0.1 eV, so beside a steep edge they take in its tail.", "The rest of the states lies in shells that aren't named, such as most elements' outer s, or in no orbital, as between the atoms. Most metals' empty p shells aren't projected on, so their neighbours' counts and shares take in part of that weight.", "The d shell of Y is wide enough to take in part of the neighbours' states, so its weight in the filled states and at the Fermi level can be too high."], "structure": {"cell": {"a": 15.33, "b": 4.178, "c": 5.811, "beta": 104.52}, "sites": [["Y", "2a", 0, 0, 0], ["Y", "4i", 0.1879, 0, 0.6346], ["Pd", "2c", 0, 0, 0.5], ["Pd", "4i", 0.1983, 0, 0.1264], ["Pd", "4i", 0.4001, 0, 0.6823], ["Pd", "4i", 0.4021, 0, 0.1849]], "relaxed_in": "r²SCAN", "starting_structure": "a calculated one from the Alexandria database"}, "values": {"filled_shells": {"Y 4d": {"electrons_per_atom": 2.0, "centre_eV": -2.9, "lower_mark_eV": -4.6, "upper_mark_eV": -0.5}, "Pd 4d": {"electrons_per_atom": 9.3, "centre_eV": -3.01, "lower_mark_eV": -4.3, "upper_mark_eV": -1.6}}, "states_at_the_fermi_level_per_eV_per_atom": 0.32, "mean_states_per_eV_per_atom_in_ranges_from_the_fermi_level": {"−1.5 to 0 eV": 0.54, "−0.3 to 0 eV": 0.35, "0 to 0.3 eV": 0.25, "0 to 1.5 eV": 0.35}, "shares_at_the_fermi_level_percent": {"Y 4d": 41, "Pd 4d": 22, "the rest": 38}, "states_at_the_fermi_level_per_eV_per_atom_of_its_element": {"Y 4d": 0.43, "Pd 4d": 0.099}}, "ground_state": {"method": "r²SCAN", "program": "our DFT code", "energy_above_hull_meV_per_atom": 27, "magnetic_order": "none"}, "notes_on_the_results": {"notes": ["Within 1.5 eV of the Fermi level the density of states, per eV and atom and averaged over about 0.1 eV, is highest (1.03) at the lower end of that range. Within 1.5 eV of the Fermi level it is lowest (0.23) at +0.75 eV."]}, "run_times": {"this_property": ["Our DFT code, r²SCAN single point with density of states (10 atoms, 567 k-points, 3,072-point k-mesh for the density of states): 67 s on 16 vCPUs (AMD EPYC)."]}}